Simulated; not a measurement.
{"formula": "BaNi2Al9", "space_group": "P6/mmm", "property": "orbital make-up of the electronic states", "method": {"name": "r²SCAN, with Löwdin's projections of the states", "program": "our DFT code", "known_error": "In our tests on 61 crystals, our DFT code and VASP agreed within 0.05 eV on a centre and 1 point on a share nine times in ten, but another choice of orbitals often changes a share by 10 to 60% of itself, and typically moves a centre by 0.1 eV, or by 0.3 for an early metal's d and 0.7 for a metal's p."}, "notes": ["Our DFT code projects the states on free atoms' orbitals, made orthogonal by Löwdin's method, and our own script averages over energy, so counts and shares are approximate.", "A shell's centre is the mean energy of the middle 80% of its filled states, over all its element's atoms, and its marks are the means around their 10% and 90% points. Its count includes its share of the bonds, so a formally empty shell has one too.", "Energies are from the Fermi level, and states are counted down to −12 eV, or −17 for Ba 5p and Al 3p. A shell may have gaps between its marks, so its centre is a mean and needn't be a level. Weight in a distant band can pull a mark far out, and the centre too.", "Densities of states are of both spins, and are converged to about 5%, except beside narrow peaks and in dips. Those at the Fermi level are averaged over about 0.1 eV, so beside a steep edge they take in its tail.", "The rest of the states lies in shells that aren't named, such as most elements' outer s, or in no orbital, as between the atoms. Most metals' empty p shells aren't projected on, so their neighbours' counts and shares take in part of that weight.", "The empty d shell of Ba is projected on for the shares, and not for the counts.", "The d shell of Ba is wide enough to take in part of the neighbours' states, so its weight at the Fermi level can be too high.", "These states are calculated without spin–orbit coupling, which would split Ba 5p."], "structure": {"cell": {"a": 7.906, "c": 3.955}, "sites": [["Ba", "1a", 0, 0, 0], ["Ni", "2c", "1/3", "2/3", 0], ["Al", "3f", 0.5, 0, 0], ["Al", "6m", 0.2145, 0.429, 0.5]], "relaxed_in": "r²SCAN", "starting_structure": "a calculated one from the Materials Project"}, "values": {"filled_shells": {"Ba 5p": {"electrons_per_atom": 5.9, "centre_eV": -14.18, "lower_mark_eV": -14.4, "upper_mark_eV": -13.0}, "Ni 3d": {"electrons_per_atom": 8.9, "centre_eV": -3.41, "lower_mark_eV": -4.6, "upper_mark_eV": -2.1}, "Al 3p": {"electrons_per_atom": 2.3, "centre_eV": -4.14, "lower_mark_eV": -8.6, "upper_mark_eV": -1.3}}, "states_at_the_fermi_level_per_eV_per_atom": 0.32, "mean_states_per_eV_per_atom_in_ranges_from_the_fermi_level": {"−1.5 to 0 eV": 0.24, "−0.3 to 0 eV": 0.28, "0 to 0.3 eV": 0.38, "0 to 1.5 eV": 0.44}, "shares_at_the_fermi_level_percent": {"Al 3p": 39, "Ni 3d": 16, "Ba 5d": 16, "the rest": 29}, "states_at_the_fermi_level_per_eV_per_atom_of_its_element": {"Ba 5d": 0.63, "Ni 3d": 0.32, "Al 3p": 0.17}}, "ground_state": {"method": "r²SCAN", "program": "our DFT code", "energy_above_hull_meV_per_atom": 0, "magnetic_order": "none"}, "notes_on_the_results": {"notes": ["Within 1.5 eV of the Fermi level the density of states, per eV and atom and averaged over about 0.1 eV, is highest (0.54) at +0.55 eV. Within 1.5 eV of the Fermi level it is lowest (0.11) at −0.70 eV."]}, "run_times": {"this_property": ["Our DFT code, r²SCAN single point with density of states, 2 runs (12 atoms, 225 k-points, 1,700-point k-mesh for the density of states): 7 to 16 s each on 16 vCPUs.", "Of these, the runs added for the analysis of the shells used 4.3 vCPU-minutes.", "Of these, the runs added for the analysis of the Fermi level used 1.9 vCPU-minutes."]}}